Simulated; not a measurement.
{"formula": "C13H16O3", "space_group": "P2_1", "property": "electric field gradients and quadrupole couplings", "method": {"name": "r²SCAN+rVV10", "program": "dft", "known_error": "In our tests on 74 crystals, 83 quadrupole couplings of various elements lay typically 10% from the measured ones, and within 25% four times in five, though small ones can be far off."}, "notes": ["The gradients are for atoms at rest. Vzz is the tensor's principal value of largest size. A coupling is the size of eQVzz/h, for the isotope's tabulated quadrupole moment Q (Stone, IAEA, INDC(NDS)-0833, 2021). A site's number counts its element's sites in the structure's order.", "Our tests had no ²H. Where water or a CH₃, NH₃ or NH₄ group turns, a measured coupling is an average, and can be far smaller.", "The remaining notes are on the crystal's structure and ground state.", "In a crystal of molecules, the gap in r²SCAN+rVV10 was typically 35 to 45% narrower than by G₀W₀ in our tests."], "caution": "Some of these results are doubtful; see the notes after them.", "values": {"sites": {"C1": {"Vzz_1e21_V_per_m2": -0.72, "asymmetry": 0.66}, "C2": {"Vzz_1e21_V_per_m2": 4.6, "asymmetry": 0.16}, "C3": {"Vzz_1e21_V_per_m2": 5.23, "asymmetry": 0.07}, "C4": {"Vzz_1e21_V_per_m2": 2.41, "asymmetry": 0.88}, "C5": {"Vzz_1e21_V_per_m2": 1.06, "asymmetry": 0.87}, "C6": {"Vzz_1e21_V_per_m2": -3.96, "asymmetry": 0.84}, "C7": {"Vzz_1e21_V_per_m2": 0.29, "asymmetry": 0.47}, "C8": {"Vzz_1e21_V_per_m2": 2.68, "asymmetry": 0.67}, "C9": {"Vzz_1e21_V_per_m2": 0.77, "asymmetry": 0.88}, "C10": {"Vzz_1e21_V_per_m2": -0.98, "asymmetry": 0.43}, "C11": {"Vzz_1e21_V_per_m2": -0.85, "asymmetry": 0.91}, "C12": {"Vzz_1e21_V_per_m2": 0.86, "asymmetry": 0.43}, "C13": {"Vzz_1e21_V_per_m2": 0.59, "asymmetry": 0.46}, "H1": {"Vzz_1e21_V_per_m2": 2.64, "asymmetry": 0.05, "isotope": "2H", "quadrupole_coupling_size_MHz": 0.182, "highest_NQR_line_MHz": 0.139}, "H2": {"Vzz_1e21_V_per_m2": 2.74, "asymmetry": 0.01, "isotope": "2H", "quadrupole_coupling_size_MHz": 0.19, "highest_NQR_line_MHz": 0.143}, "H3": {"Vzz_1e21_V_per_m2": 2.88, "asymmetry": 0.05, "isotope": "2H", "quadrupole_coupling_size_MHz": 0.199, "highest_NQR_line_MHz": 0.152}, "H4": {"Vzz_1e21_V_per_m2": 2.67, "asymmetry": 0.01, "isotope": "2H", "quadrupole_coupling_size_MHz": 0.185, "highest_NQR_line_MHz": 0.139}, "H5": {"Vzz_1e21_V_per_m2": 2.75, "asymmetry": 0.02, "isotope": "2H", "quadrupole_coupling_size_MHz": 0.19, "highest_NQR_line_MHz": 0.144}, "H6": {"Vzz_1e21_V_per_m2": 2.84, "asymmetry": 0.02, "isotope": "2H", "quadrupole_coupling_size_MHz": 0.196, "highest_NQR_line_MHz": 0.148}, "H7": {"Vzz_1e21_V_per_m2": 2.89, "asymmetry": 0.05, "isotope": "2H", "quadrupole_coupling_size_MHz": 0.2, "highest_NQR_line_MHz": 0.152}, "H8": {"Vzz_1e21_V_per_m2": 2.8, "asymmetry": 0.01, "isotope": "2H", "quadrupole_coupling_size_MHz": 0.194, "highest_NQR_line_MHz": 0.146}, "H9": {"Vzz_1e21_V_per_m2": 2.82, "asymmetry": 0.02, "isotope": "2H", "quadrupole_coupling_size_MHz": 0.195, "highest_NQR_line_MHz": 0.147}, "H10": {"Vzz_1e21_V_per_m2": 2.75, "asymmetry": 0.04, "isotope": "2H", "quadrupole_coupling_size_MHz": 0.19, "highest_NQR_line_MHz": 0.145}, "H11": {"Vzz_1e21_V_per_m2": 2.76, "asymmetry": 0.03, "isotope": "2H", "quadrupole_coupling_size_MHz": 0.191, "highest_NQR_line_MHz": 0.145}, "H12": {"Vzz_1e21_V_per_m2": 2.66, "asymmetry": 0.03, "isotope": "2H", "quadrupole_coupling_size_MHz": 0.184, "highest_NQR_line_MHz": 0.139}, "H13": {"Vzz_1e21_V_per_m2": 2.71, "asymmetry": 0.02, "isotope": "2H", "quadrupole_coupling_size_MHz": 0.188, "highest_NQR_line_MHz": 0.142}, "H14": {"Vzz_1e21_V_per_m2": 2.85, "asymmetry": 0.04, "isotope": "2H", "quadrupole_coupling_size_MHz": 0.197, "highest_NQR_line_MHz": 0.15}, "H15": {"Vzz_1e21_V_per_m2": 2.74, "asymmetry": 0.02, "isotope": "2H", "quadrupole_coupling_size_MHz": 0.189, "highest_NQR_line_MHz": 0.143}, "H16": {"Vzz_1e21_V_per_m2": 2.75, "asymmetry": 0.03, "isotope": "2H", "quadrupole_coupling_size_MHz": 0.19, "highest_NQR_line_MHz": 0.144}, "O1": {"Vzz_1e21_V_per_m2": 14.6, "asymmetry": 0.55, "Vzz_axis": "at 39° to its shortest bond (to C)", "isotope": "17O", "quadrupole_coupling_size_MHz": 9.02, "highest_NQR_line_MHz": 2.57}, "O2": {"Vzz_1e21_V_per_m2": -14.3, "asymmetry": 0.03, "Vzz_axis": "at 89° to its shortest bond (to C)", "isotope": "17O", "quadrupole_coupling_size_MHz": 8.87, "highest_NQR_line_MHz": 2.66}, "O3": {"Vzz_1e21_V_per_m2": -18.1, "asymmetry": 0.36, "Vzz_axis": "at 90° to its shortest bond (to C)", "isotope": "17O", "quadrupole_coupling_size_MHz": 11.2, "highest_NQR_line_MHz": 3.27}}}, "structure": {"cell": {"a": 7.06, "b": 8.324, "c": 9.124, "beta": 92.27}, "sites": [["C", "2a", 0.0142, 0, 0.163], ["C", "2a", 0.0231, 0.1339, 0.4117], ["C", "2a", 0.1025, 0.5684, 0.7154], ["C", "2a", 0.1111, 0.8598, 0.2385], ["C", "2a", 0.1703, 0.1221, 0.1194], ["C", "2a", 0.1826, 0.3404, 0.3063], ["C", "2a", 0.2242, 0.9417, 0.899], ["C", "2a", 0.2226, 0.9002, 0.3542], ["C", "2a", 0.228, 0.0747, 0.3946], ["C", "2a", 0.273, 0.1847, 0.262], ["C", "2a", 0.3149, 0.0507, 0.0156], ["C", "2a", 0.3553, 0.1118, 0.5283], ["C", "2a", 0.4221, 0.1863, 0.9434], ["H", "2a", 0.0362, 0.6115, 0.4818], ["H", "2a", 0.0787, 0.4672, 0.9304], ["H", "2a", 0.0911, 0.7373, 0.2009], ["H", "2a", 0.099, 0.2221, 0.0618], ["H", "2a", 0.1095, 0.0031, 0.8374], ["H", "2a", 0.1678, 0.8318, 0.9459], ["H", "2a", 0.3041, 0.8135, 0.4191], ["H", "2a", 0.329, 0.9052, 0.8207], ["H", "2a", 0.3118, 0.0414, 0.6219], ["H", "2a", 0.349, 0.2389, 0.5586], ["H", "2a", 0.3282, 0.2535, 0.867], ["H", "2a", 0.4162, 0.9805, 0.0832], ["H", "2a", 0.4243, 0.1993, 0.2481], ["H", "2a", 0.4795, 0.2709, 0.0246], ["H", "2a", 0.4605, 0.6395, 0.1184], ["H", "2a", 0.5021, 0.082, 0.5064], ["O", "2a", 0.0318, 0.3074, 0.3898], ["O", "2a", 0.223, 0.4766, 0.2759], ["O", "2a", 0.274, 0.5698, 0.7154]], "relaxed_in": "r²SCAN+rVV10", "starting_structure": "a measured one from the Crystallography Open Database"}, "ground_state": {"method": "r²SCAN+rVV10", "program": "dft", "energy_above_hull_meV_per_atom": 172, "magnetic_order": "none"}, "notes_on_the_results": {"notes": ["By Löwdin's projections, O1's p orbital along the axis of Vzz holds 1.27 electrons, and the two across it 1.70 each on average; O2's p orbital along the axis of Vzz holds 1.80 electrons, and the two across it 1.47 each on average; O3's p orbital along the axis of Vzz holds 1.85 electrons, and the two across it 1.43 each on average. These counts move charge from anions to cations, so they compare only between sites with like neighbours, and to about 0.03 electron. In our tests such counts followed large changes of a gradient, but not always those of about 10%.", "Where the asymmetry is near 1, Vzz's sign and axis say little.", "The remaining notes are on the crystal's structure and ground state.", "Its volume ends 7% smaller than in the measured structure from which it began. The calculation leaves out thermal and zero-point expansion."]}, "run_times": {"this_property": ["r²SCAN+rVV10 single point with electric field gradients (64 atoms, 72 k-points): 37 s on 16 vCPUs (Intel Xeon).", "r²SCAN+rVV10 single point (64 atoms, 72 k-points): 35 s on 16 vCPUs (Intel Xeon).", "Together these used 19 vCPU-minutes."]}}